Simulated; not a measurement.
{"formula": "BaTcBr6", "space_group": "C2/m", "property": "relaxed structure and formation energy", "method": {"name": "r²SCAN+rVV10", "program": "dft"}, "notes": ["The hull is built from a list of measured and predicted phases of these elements, in the same method. Most of those were relaxed by a learned potential and then loosely by DFT, which in a few left the potential's cell as it was.", "In our tests the cohesive energies of 22 transition metals missed by 0.4 eV per atom on average, and a compound carries its elements' errors in proportion.", "The density takes Tc's mass number as 98.", "A label such as Br1 counts that element's sites, in the structure's order.", "The formation energy is relative to bcc Ba, hcp Tc and solid Br₂.", "Our list of phases has no other structure of this formula, so none was compared.", "Technetium has no stable isotope, so this crystal is radioactive.", "Its gap is called direct or indirect in the zone of the magnetic cell, which is twice as large as the crystal's primitive cell and folds its bands.", "Without a U, the gap in r²SCAN+rVV10 of a compound with moments on an open d shell can be several times too narrow.", "r²SCAN+rVV10 can choose the wrong magnetic order, or give one to a crystal that really has none."], "caution": "Some of these results are doubtful; see the notes after them.", "structure": {"cell": {"a": 8.096, "b": 9.995, "c": 6.394, "beta": 108.53}, "sites": [["Ba", "2a", 0, 0, 0], ["Tc", "2d", 0, 0.5, 0.5], ["Br", "4i", 0.2112, 0, 0.5657], ["Br", "8j", 0.1147, 0.3247, 0.7895]], "relaxed_in": "r²SCAN+rVV10", "before_relaxation": {"source": "a calculated one from the Alexandria database", "space_group": "C2/m", "cell": {"a": 8.503, "b": 12.595, "c": 6.715, "beta": 117.58}, "sites": [["Ba", "2a", 0, 0, 0], ["Tc", "2d", 0, 0.5, 0.5], ["Br", "4i", 0.2231, 0, 0.5546], ["Br", "8j", 0.1366, 0.3569, 0.7979]]}}, "values": {"formation_energy_eV_per_atom": -1.275, "energy_above_hull_meV_per_atom": 37, "cohesive_energy_eV_per_atom": 3.5, "band_gap_eV": 1.43, "gap_is_direct": false, "least_direct_gap_eV": 1.58, "density_g_per_cm3": 4.84, "volume_Å3_per_atom": 30.66, "magnetic_order": "antiferromagnetic", "kind_of_order_is_decided_in_this_method": true, "net_moment_μB_per_formula_unit": 0.0, "dimensions_of_bonding": 3, "is_polar": false, "nearest_neighbours_Å": {"Tc–Br": 2.5, "Ba–Br": 3.46}, "neighbours": {"Ba": "12 Br at 3.46 to 3.74 Å", "Tc": "6 Br at 2.50 Å [TcBr₆ octahedron]", "Br1": "1 Tc at 2.50 Å and 2 Ba at 3.48 and 3.70 Å", "Br2": "1 Tc at 2.50 Å and 2 Ba at 3.46 and 3.74 Å"}, "lowest_mixture_of_other_formulas": [{"formula": "TcBr4", "space_group": "Pbca", "share_of_atoms": 0.625, "formation_energy_eV_per_atom": -0.566, "structure_is_from": "the Materials Project"}, {"formula": "BaBr2", "space_group": "Pnma", "share_of_atoms": 0.375, "formation_energy_eV_per_atom": -2.556, "structure_is_from": "the Materials Project"}], "energy_above_that_mixture_meV_per_atom": 37}, "notes_on_the_results": {"notes": ["DFT reaches this structure both by itself and after a learned potential has taken the relaxation's first steps. No distortion of lower symmetry was looked for, except any that an order of spins or orbitals brings, so the crystal may be unstable against one.", "The crystal's relaxation moved far from the starting structure.", "The crystal's structure is within 0.1 Å of space group R-3m.", "Through its 12 Br, Ba shares faces with 2 Tc, edges with 6 Ba, and corners with 6 Tc. Through its 6 Br, Tc shares faces with 2 Ba, and corners with 6 Ba.", "The crystal's strongest bonds, judged by their lengths, formed chains before its relaxation, and now form a three-dimensional network. A bond that joins them, Ba–Br, has shortened from 4.22 to 3.70 Å."], "on_the_method": {"known_error": "On compounds with a large volume per atom in our tests, it missed measured formation enthalpies by 0.06 eV per atom and volumes by 1.7% on average. Its competing phases and elements may have used any of our builds. Put on one zero, their energies agreed within 0.13 meV per atom in nine of ten, but about one magnetic run in fifty ended in another state."}}, "run_times": {"relaxation_and_ground_state": ["The learned potential PET-MAD, first guess at the structure, which DFT may not use (8 atoms): 12 s on 4 vCPUs (AMD EPYC).", "r²SCAN+rVV10 single point, 10 runs: from 7 s (8 atoms, 3×3×3 k-mesh, light settings) to 25 s (16 atoms, 12 k-points, spin-polarised, light settings) on 4 vCPUs (Intel Xeon), summing to 2.3 min.", "r²SCAN+rVV10 single point, 6 runs (spin-polarised, light settings): from 6 s (8 atoms, 80 k-points) to 13 s (16 atoms, 40 k-points) on 16 vCPUs (Intel Xeon), summing to 61 s.", "r²SCAN+rVV10 relaxation, 8 runs (spin-polarised): from 4 s (8 atoms, 3×3×3 k-mesh, 2 steps) to 26 s (16 atoms, 96 k-points, 2 steps) on 16 vCPUs, summing to 1.9 min.", "r²SCAN+rVV10 single point with band energies, 2 runs (16 atoms, 96 k-points, spin-polarised): 39 s (bands at 35 k-points) and 52 s (bands at 73 k-points) on 16 vCPUs (Intel Xeon).", "Together these used 81 vCPU-minutes."]}}